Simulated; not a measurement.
{"step": "Al(C2H5)F* → AlF* + C2H5*", "face": "D0₂₃-ZrAl₃(110)", "about": "Part of a network of reactions for the thermal atomic layer deposition of ZrAl3 on itself. The slab was cut from the crystal at rev-vdW-DF2's lattice (a = 4.007, c = 17.296 Å), and is 8.6 Å thick, with its lowest 57% of atoms held and Al outermost. In rev-vdW-DF2 it had the lowest surface energy of 26 endings of 5 low-index faces that aren't polar, each in its smallest cell, at chemical potentials midway between those of the film's equilibria with its two neighbouring solids. In rev-vdW-DF2's tests of this slab with Cl, CO and an adatom, a finer k-mesh than the energies' moved an energy of adsorption by up to 0.03 eV (1.9%), a wider cell (where the site was the same) by 0.01 eV (0.7%), and more held layers by 0.05 eV (3.6%), where the percentages are of those energies' mean size. The film is taken to be this form of the crystal, though it may grow in another, or be amorphous.", "method": "Plane-wave PAW DFT in our DFT code. rev-vdW-DF2 made the structures and vibrations, from starts that learned potentials proposed, and r²SCAN+rVV10, optB88-vdW and RPBE are single points on those structures. optB88-vdW is close kin to rev-vdW-DF2, so their agreement shows little, and RPBE has no dispersion, so it binds large fragments too weakly. A star marks what is adsorbed. Each fragment is alone in its cell on a clean face, where a film that grows is crowded and rough. Energies are electronic, with no zero-point energy unless they say so. The slab is Al66Zr18, with its lowest 48 atoms held, in a cell of 1.47 nm² by 27.5 Å, with a dipole correction. Its k-mesh is 2×2 shifted for structures and 3×3 shifted for energies, which are extrapolated from a Gaussian smearing of 0.2 eV. Each energy had a search for lower electronic states. rev-vdW-DF2's also tested for a magnet, and the other methods have spin only where it found one. Wavenumbers are with the slab held still, so by the reduced mass the stretch of a bond to one of its atoms is too low, by up to about half where that atom is much the lighter. Reactants and products are each at their lowest found, and apart, from runs that aren't among those timed here. Atoms count as bonded within 1.22 times the sum of their covalent radii plus 0.1 Å, and hollows of different stacking aren't told apart.", "search": "The learned potential PET-MAD began 18 scans and 40 guesses with the bonds half made, and refined the lowest, which it also tried at 24 other places. Another learned potential climbed from 32 copies of the lowest tops. DFT tried 3 of the lowest paths, and a lower one may exist. Moves between sites and conformers are taken to be faster than the step. One calculator jumped between all these structures, which is the likely cause of any warning on its trajectory's energy.", "known_errors": ["Against 15 barriers of small molecules on Ru, Rh, Ir and NiAl, derived from measurements (three are those of functionals that match molecular beams, one of them RPBE), the mean absolute error was 0.41 eV (46% of the mean size) in rev-vdW-DF2, 0.50 (55%) in r²SCAN+rVV10, 0.35 (39%) in optB88-vdW and 0.16 (18%) in RPBE. On average rev-vdW-DF2 put the 7 from the gas 0.56 eV (77%) too low, the 5 splittings on the surface 0.29 eV (31%) too low and the 3 recombinations 0.28 eV (22%) too high. In rev-vdW-DF2, 29 differences between them of over 0.2 eV (0.87 on average) were 58% off, and 86% had the right sign. So rev-vdW-DF2 missed our pass mark (0.2 eV and 25%, with differences under 50% off and 85% right in sign). RPBE met it. Trends between faces are barely tested. No measured case had a halogen, a precursor or a large ligand, or was on Mo or a silicide.", "In all 26 whole reactions that were checked against tabulated enthalpies (of metal halides, carbonyls and RuO₄), all four methods put the way from the gaseous precursor to the film too far uphill, by a mean 1.6 to 1.9 eV a molecule (47% to 57% of the mean size). Their spread doesn't show this error, and how it's shared among the steps is unknown.", "A random 162 steps were searched again on PET-MAD alone, about three times as hard and from another seed. In rev-vdW-DF2 its top was over 0.1 eV lower (about 14% of a typical barrier) in 24, and that much higher in 11. Only 10 of the lower ones were converged saddles that lead to the products, and those were at most 0.5 eV lower.", "As a test of the program alone, VASP made r²SCAN+rVV10 single points on the same structures for 1099 steps of smaller fragments without spin. Its barriers differed from our DFT code's by a mean 0.004 eV (0.6% of their mean size), and by at most 0.03."], "outcome": "The top is a saddle that was converged on DFT's forces, with a negative curvature along its mode. DFT relaxations from its two sides gave the structures before and after it. Those could stop at 0.05 eV/Å, so either may be a shelf and no true minimum.", "top_above_the_reactants_eV": {"rev-vdW-DF2": 0.49, "r²SCAN+rVV10": 0.49, "optB88-vdW": 0.52, "RPBE": 0.51, "range": "0.03 eV, 6% of their mean size (0.03 eV without RPBE)"}, "reaction_energy_eV": {"rev-vdW-DF2": 0.55, "r²SCAN+rVV10": 0.55, "optB88-vdW": 0.57, "RPBE": 0.45, "range": "0.12 eV, 23% of their mean size (0.02 eV without RPBE)", "signs": "agree"}, "rates": {"about": "By transition-state theory, at kT/h over the highest in free energy of the top and the two sides, with no tunnelling, diffusion or count of equivalent paths. Where two fragments meet, a constant is per site, and is to be multiplied by both coverages. The adsorbate's atoms vibrate harmonically on a rigid slab, with imaginary modes and those under 50 cm⁻¹ raised to that, which understates the entropy of what is loosely bound.", "°C": [200, 300, 400], "forward": {"rev-vdW-DF2_zero_point_change_to_the_top_eV": -0.03, "rev-vdW-DF2_prefactor_over_the_top_at_300_°C_per_s": "5.0e+12", "log10_rate_constant_per_s": {"rev-vdW-DF2": [7.8, 8.6, 9.3], "r²SCAN+rVV10": [7.7, 8.6, 9.2], "optB88-vdW": [7.4, 8.4, 9.0], "RPBE": [7.5, 8.4, 9.1], "range": [0.4, 0.2, 0.3], "range_without_RPBE": [0.4, 0.2, 0.3]}}, "backward": {"rev-vdW-DF2_zero_point_change_to_the_top_eV": 0.0, "rev-vdW-DF2_prefactor_over_the_top_at_300_°C_per_s": "7.6e+11", "log10_rate_constant_per_s": {"rev-vdW-DF2": [12.6, 12.5, 12.4], "r²SCAN+rVV10": [12.6, 12.5, 12.4], "optB88-vdW": [12.5, 12.4, 12.3], "RPBE": [11.2, 11.3, 11.4], "range": [1.4, 1.2, 1.0], "range_without_RPBE": [0.1, 0.1, 0.1]}}}, "in_rev-vdW-DF2": {"apart": {"Al(C2H5)F*": "Al to 4 Al and 1 Zr; F to 1 Al", "AlF*": "Al to 5 Al", "C2H5*": "C to 1 Al"}, "along_the_path": {"before": {"eV_against_the_top_on_the_structures_mesh": -0.01, "parting_Al1–C2_Å": 2.24, "bonded": "Al to 3 Al and 1 Zr; C to 1 Al"}, "top": {"eV_against_the_top_on_the_structures_mesh": 0.0, "parting_Al1–C2_Å": 2.53, "bonded": "Al to 3 Al and 1 Zr; C to 1 Al"}, "after": {"eV_against_the_top_on_the_structures_mesh": -0.05, "parting_Al1–C2_Å": 3.3, "bonded": "Al to 4 Al and 1 Zr; C to 1 Al"}}, "at_the_top": {"bonds_to_the_slab_Å": {"Al1–Al(s)": [2.69, 2.91, 3.07], "Al1–Zr(s)": [2.69], "C2–Al(s)": [2.09]}, "own_bonds_Å": {"Al1–C2": 2.53, "C2–H3": 1.11, "C2–H4": 1.11, "C2–C5": 1.53, "C5–H6": 1.1, "C5–H7": 1.1, "C5–H8": 1.1, "Al1–F9": 1.68}, "bader_charge_e": -0.8, "bader_charges_e": {"Al1": 0.85, "C2": -0.76, "H3": -0.01, "H4": 0.01, "C5": 0.03, "H6": -0.03, "H7": 0.01, "H8": -0.02, "F9": -0.88}, "work_function_eV": {"clean": 4.21, "with_it": 4.32}, "d_band_centre_of_the_bonded_atoms_when_clean_eV": 1.24, "largest_move_of_a_slab_atom_Å": 0.22, "wavenumbers_cm-1": "65i 46 69 96 115 141 147 200 221 242 391 537 779 865 932 977 1154 1188 1370 1394 1416 1442 2883 2903 2906 2953 2980", "structure_Å": "Al1 0.00 0.00 1.22; C2 -2.27 0.30 2.28; H3 -1.50 0.87 2.83; H4 -3.18 0.91 2.47; C5 -2.44 -1.09 2.90; H6 -3.35 -1.59 2.52; H7 -2.53 -1.05 3.99; H8 -1.60 -1.77 2.67; F9 0.68 -0.20 2.74; Zr(s) 0.11 0.06 -1.47; Al(s) -0.40 2.61 0.00; Al(s) -2.43 0.56 0.20; Al(s) 0.70 -2.57 -0.31"}}, "notes": ["In rev-vdW-DF2, r²SCAN+rVV10, optB88-vdW the top lies below the reactants or the products, so the barrier is only the rise to the higher of those."], "run_times": ["a search for a fragment's poses with the learned potential PET-MAD (93 atoms): 856 s on 16 vCPUs (AMD EPYC).", "a search for a step's saddles with the learned potential PET-MAD (93 atoms): 1,510 s on 16 vCPUs (Intel Xeon).", "rev-vdW-DF2 search for a saddle and its ends in our DFT code, with the learned potential PET-MAD choosing the steps, 2 runs (93 atoms): 783 to 969 s each on 16 vCPUs (Intel Xeon).", "rev-vdW-DF2 relaxation of a slab in our DFT code (84 atoms): 34 s on 16 vCPUs (Intel Xeon).", "rev-vdW-DF2 single point on a slab in our DFT code, with a search for lower electronic states, 3 runs (84 to 93 atoms): 20 to 343 s each on 16 vCPUs (AMD EPYC).", "r²SCAN+rVV10 single point on a slab in our DFT code, with a search for lower electronic states, 2 runs (84 to 93 atoms): 112 to 332 s each on 16 vCPUs (AMD EPYC, Intel Xeon).", "optB88-vdW single point on a slab in our DFT code, with a search for lower electronic states, 2 runs (84 to 93 atoms): 61 to 71 s each on 16 vCPUs (AMD EPYC).", "RPBE single point on a slab in our DFT code, with a search for lower electronic states, 2 runs (84 to 93 atoms): 30 to 41 s each on 16 vCPUs (AMD EPYC).", "searches for saddles and their ends with a learned potential, and not DFT (93 atoms): 42 s on one shared H100.", "rev-vdW-DF2 force constants of an adsorbate by finite differences in our DFT code, 2 runs (93 atoms): 449 to 971 s each on 16 vCPUs (AMD EPYC, Intel Xeon)."]}